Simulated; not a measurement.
{"property": "migration barrier, by several methods", "host": "WS2", "host_structure": "bulk 2H", "defect": "interstitial Cl", "charge": -1, "unpaired_electrons": 0, "definition": "The highest point of the lowest path that was found on which the guest can travel without end in at least one direction, counted from the defect's lowest form (a form is a relaxed local minimum), at a fixed charge and spin. As for diffusion in equilibrium, the path needn't pass through that form, though a guest that starts there has to get out of it first. The guest may take a host atom's site while that atom stays beside it (within 3.3 Å for the lowest form, unless the path has a lower one, and about 4.7 Å on the way, or 0.3 Å more in the larger cell). It leaves out the energy to form the defect, and any trapping at others. That path is r²SCAN's, for travel within the (0 0 1) plane. A rough first look in r²SCAN tried the charges +1 and −1. This one was taken as the lowest of those over part of the gap. It needn't be the stable one at a given Fermi level.", "in_every_method": "The structures are r²SCAN's, in fixed supercells on the host's measured lattice (Schutte et al., 1987, doi:10.1016/0022-4596(87)90057-0), and the other methods' values are at those. A method shares the doubts of those that it builds on. There is no zero-point, thermal or spin–orbit term, and the two functionals have no added dispersion term. The values are for supercells with no spin polarisation, and a state with opposite moments on two parts of the defect can be lower. A charged cell has a uniform background, and no correction, which would nearly cancel in a barrier.", "check_against_measurements": "Only the two functionals were set against measurements of anything like this defect. The search can miss a lower form or path, which no later method would mend, and a measured barrier can include trapping or be along a harder direction.", "methods": [{"method": "r²SCAN", "program": "dft", "how": "Plane-wave PAW DFT, on the host's measured lattice (Schutte et al., 1987, doi:10.1016/0022-4596(87)90057-0), with the supercell fixed and all atoms free, but for one far atom in each layer, whose two coordinates along the layer were fixed to keep the layers in register. Forms were relaxed from many starts and joined by climbing-image elastic bands, in r²SCAN at 420 eV, in 72 sites with one mean-value k-point. The search then went on from its low forms and hops in 192 sites with one mean-value k-point. In all it took 70 relaxations and 40 bands in r²SCAN. r²SCAN's barrier is from single points on the deciding structures, at 520 eV with 2×2×2 k-points. Those runs were made earlier, and aren't among the times below.", "known_error": "It missed 10 loosely measured barriers of interstitials, most in nitrides, by 0.43 eV on average (at worst 1.15 too low).", "doubts": ["Some of these results are doubtful; see the notes after them."], "barrier_eV": 1.39, "notes_on_the_results": {"doubts": ["r²SCAN's barrier changed by -0.32 eV from the smaller supercell to the larger, so it may not be converged in the cell's size. The larger has twice as many layers but is only 15% wider, so the guest is hardly more dilute along them."]}}, {"method": "HSE06", "program": "dft", "how": "r²SCAN's value, plus the change from r²SCAN to HSE06 in self-consistent single points, in 72 sites at 520 eV with one mean-value k-point.", "known_error": "With its own structures it did about as well as r²SCAN on those.", "doubts": ["Some of these results are doubtful; see the notes after them."], "barrier_eV": 1.51, "notes_on_the_results": {"doubts": ["r²SCAN's value in the smaller cell, where this and the later corrections are taken, differs from the larger cell's by 0.30 eV."]}}, {"method": "RPA+ on r²SCAN's orbitals", "program": "dft", "how": "r²SCAN's value, plus the change from r²SCAN to exact exchange with random-phase correlation and a local short-range correction, evaluated once on r²SCAN's orbitals. That is for the whole cell of 72 sites at 500 eV, without the cores' correlation, at the one k-point (½, ½, 0).", "known_error": "It wasn't checked on this sort of defect, and was no nearer than r²SCAN to other guests' measured barriers. Another k-point moved its change by up to 0.24 eV in a test with a small gap, and by 0.03 or less in four others.", "doubts": ["Some of these results are doubtful; see the notes after them."], "barrier_eV": 1.49, "each_run_with_its_scf": ["26.7 minutes on 32 vCPUs, with 23 GiB", "24.4 minutes on 32 vCPUs, with 23 GiB"], "notes_on_the_results": {"doubts": ["r²SCAN's gap at that k-point is only 0.49 eV in one structure, and the RPA is unsure at small gaps."]}}, {"method": "RPA+ on HSE06's orbitals", "program": "dft", "how": "HSE06's value, plus the change from HSE06 to exact exchange with random-phase correlation and a local short-range correction, evaluated once on HSE06's orbitals. That is for the whole cell of 72 sites at 500 eV, without the cores' correlation, at the one k-point (½, ½, 0).", "known_error": "It wasn't checked on this sort of defect, and was no nearer than r²SCAN to other guests' measured barriers. Other k-points moved its change by up to 0.05 eV in five hops in Si and Ge.", "doubts": ["Some of these results are doubtful; see the notes after them."], "barrier_eV": 1.5, "each_run_with_its_scf": ["30.9 minutes on 32 vCPUs, with 32 GiB", "31.0 minutes on 32 vCPUs, with 32 GiB"], "notes_on_the_results": {"doubts": ["The program warned of gap_may_close, as given below."]}}, {"method": "CCSD(T) embedded in RPA+", "program": "dft", "how": "The value in RPA+ on HSE06's orbitals, plus the change when coupled cluster with singles, doubles and perturbative triples replaces it for 56 electrons on and around 1 Cl and 6 S, in the same cell and at the same k-point. It keeps about 8 to 11 virtual natural orbitals for each occupied one, with an MP2 correction for more. The rest of the crystal stays in RPA+.", "known_error": "It wasn't checked on this sort of defect, and was no nearer than r²SCAN to other guests' measured barriers. A larger region or more virtual orbitals moved it by up to 0.03 eV in five simple closed-shell hops.", "doubts": ["Some of these results are doubtful; see the notes after them."], "barrier_eV": 1.51, "each_run_with_its_scf_and_rpa": ["70.1 minutes on 32 vCPUs, with 40 GiB", "69.9 minutes on 32 vCPUs, with 40 GiB"], "notes_on_the_results": {"doubts": ["The program warned of gap_may_close, as given below."]}}], "warnings_in_those_runs": {"gap_may_close": "In an SCF for embedding: The band gap may be spurious or overestimated because this calculation uses exact exchange with too few k-points.", "correlation_precision": "With these settings, the correlated method runs partly below double precision."}, "structures": {"about": "r²SCAN's places in the smaller cell, in Å, of the atoms near the change, at the minimum and then at the saddle, where like atoms are paired by nearness. The saddle needn't lie beside the minimum, so the arrows needn't show a single hop, and an atom's periodic image may be nearer to the guest than the place that is shown. A star marks CCSD(T)'s region.", "unit_cell_ang": [[3.153, 0.0, 0.0], [-1.577, 2.731, 0.0], [0.0, 0.0, 12.323]], "supercell_ang": [[0.0, 10.922, 0.0], [-9.459, 5.461, 0.0], [0.0, 0.0, 12.323]], "atoms": ["Cl* 0.00 0.00 0.00 → 0.79 1.36 -0.01", "S* 1.64 0.95 1.72 → 1.70 0.84 1.93", "S* 0.00 1.89 -1.71 → -0.12 1.89 -1.95", "S* 0.00 -1.90 1.71 → 0.06 -1.81 1.65", "S* 1.64 -0.95 -1.72 → 1.57 -0.87 -1.71", "S* -1.64 0.95 1.72 → -1.54 0.92 1.69", "S* -1.64 -0.95 -1.72 → -1.59 -0.85 -1.67", "S 3.13 1.81 -1.62 → 3.12 1.81 -1.71", "S 0.00 3.62 1.62 → 0.01 3.60 1.68"]}, "run_times": ["r²SCAN single point, in the DFT code, 2 runs (73 atoms): 12 s each on 16 vCPUs (AMD EPYC).", "HSE06 single point, in the DFT code, 2 runs (73 atoms): 58 to 60 s each on 16 vCPUs (AMD EPYC).", "RPA+ single point on r²SCAN's orbitals, in the DFT code, 2 runs (73 atoms): 1,466 to 1,603 s each on 32 vCPUs (AMD EPYC).", "RPA+ single point on HSE06's orbitals, in the DFT code, 2 runs (73 atoms): 1,854 to 1,863 s each on 32 vCPUs (AMD EPYC).", "CCSD(T) within RPA+ single point on HSE06's orbitals, in the DFT code, 2 runs (73 atoms): 4,196 to 4,206 s each on 32 vCPUs (AMD EPYC)."]}